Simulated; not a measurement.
{"formula": "Th2Ni2Te", "space_group": "C2/m", "property": "electric field gradients and quadrupole couplings", "method": {"name": "r²SCAN", "program": "our DFT code", "known_error": "In our tests on 74 crystals, 83 quadrupole couplings of various elements lay typically 10% from the measured ones, and within 25% four times in five, though small ones can be far off."}, "notes": ["The gradients are for atoms at rest. Vzz is the tensor's principal value of largest size. A coupling is the size of eQVzz/h, for the isotope's tabulated quadrupole moment Q (Stone, IAEA, INDC(NDS)-0833, 2021).", "Spin–orbit coupling is left out, which can move the gradients at and beside Th and Te. In our tests it moved some heavy elements' by next to nothing, and Bi's in Bi₂Se₃ by over half.", "The gradient at Ni is less sure than the known error says. In our repeats of gradients over 0.3 × 10²¹ V/m² that passed our other checks, our DFT code's and VASP's sizes differed by over a quarter at 17 of 48 sites of Ni and 12 of 44 of Ir, against 4% of all others.", "We haven't compared a gradient at Th with measurement, so the known error doesn't cover it."], "caution": "Some of these results are doubtful; see the notes after them.", "values": {"sites": {"Th": {"Vzz_1e21_V_per_m2": -10.0, "asymmetry": 0.41, "isotope": "229Th", "quadrupole_coupling_size_MHz": 753, "highest_NQR_line_MHz": 219}, "Ni": {"Vzz_1e21_V_per_m2": 8.23, "asymmetry": 0.86, "Vzz_axis": "at 89° to its shortest bond (to Ni)", "isotope": "61Ni", "quadrupole_coupling_size_MHz": 32.2, "highest_NQR_line_MHz": 18.0}, "Te": {"Vzz_1e21_V_per_m2": 4.62, "asymmetry": 0.89}}}, "structure": {"cell": {"a": 7.508, "b": 4.055, "c": 8.285, "beta": 104.11}, "sites": [["Th", "4i", 0.3934, 0, 0.2855], ["Ni", "4i", 0.1584, 0, 0.5104], ["Te", "2a", 0, 0, 0]], "relaxed_in": "r²SCAN", "starting_structure": "a guess, made by putting other elements into another crystal's structure, and relaxing or resizing it with learned potentials"}, "ground_state": {"method": "r²SCAN", "program": "our DFT code", "energy_above_hull_meV_per_atom": 0, "magnetic_order": "none"}, "notes_on_the_results": {"notes": ["By Löwdin's projections, Ni's d orbitals hold 8.80 electrons, and dxy + dx²−y² − (dxz + dyz)/2 − dz² is +0.01, with z along the axis of Vzz. These counts move charge from anions to cations, so they compare only between sites with like neighbours, and to about 0.03 electron. A positive imbalance makes Vzz more positive, but uneven p orbitals, which aren't counted, often outweigh it.", "At Th and Te, a coarser mesh of k-points may change the gradient by up to a quarter, or by 0.04 × 10²¹ V/m² where it is small.", "Where the asymmetry is near 1, Vzz's sign and axis say little."]}, "run_times": {"this_property": ["Our DFT code, r²SCAN single point with electric field gradients, 2 runs (5 atoms): 27 s (1,600 k-points) and 44 s (3,380 k-points) on 16 vCPUs (Intel Xeon).", "Our DFT code, r²SCAN single point (5 atoms, 720 k-points): 75 s on 4 vCPUs (Intel Xeon).", "Together these used 24 vCPU-minutes."]}}